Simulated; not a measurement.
{"formula": "Y2ScN3", "space_group": "P-3m1", "property": "point defect", "of": {"defect": "Ho on Y's site"}, "method": {"name": "r²SCAN supercell at one k-point, searched from several starting structures in PBEsol, corrected for its size, and set against HSE06's band edges, with the 4f electrons of Ho held in the core, as many as Ho³⁺ has", "program": "VASP 6.6.1, with our DFT code for the band edges and the permittivity, and pydefect 0.10.1 for the correction", "known_error": "This sort of defect wasn't checked systematically, but donors' levels deeper than 0.1 eV were 0.4 eV from measured ones on average, and anion vacancies' 0.6 eV; any level at which the 4f shell of Ho gains or loses an electron is missing, and so is any charge that needs one; formation energies were 0.5 eV off for Schottky and Frenkel pairs, nearly all in halides, and a like calculation of neutral oxygen vacancies was 0.8 eV off."}, "notes": ["Charges from +2 to −2 were calculated, in a supercell of 54 atoms whose images lie 10.1 Å apart. There, at one mean-value k-point, away from Γ, VASP relaxed 16 defect structures with PBEsol, and then, with r²SCAN, the best at each charge that the defect held. A relaxation stops, often at its first step in the second functional, once it is predicted to gain under 4 meV more in the first or 8 meV in the second, and that gain is counted. One that runs out of steps may have up to 50 meV left. The size correction (after Kumagai and Oba) uses a static permittivity of 67 to 70 by axis.", "The 4f electrons of Ho are held in the core, so any band edge, level or trapping that they would bring is left out.", "An electron that might trap itself beside it wasn't sought. Only the nearest neighbours are listed, so longer bonds may be left out."], "caution": "Some of these results are doubtful; see the notes after them.", "values": {"host_band_gap_eV": 0.99, "stable_charges": [0], "transition_levels": [], "formation_energy_with_fermi_level_at_valence_band_top_eV": {"0": 0.05}, "formation_energy_with_fermi_level_in_mid_gap_eV": 0.05, "growth_for_these_energies": {"favours_the_defect": "most", "chemical_potentials_from_elements_at_0_K_eV": {"Ho": -0.17, "Y": 0.0}, "in_equilibrium_with": ["the phases into which the crystal would decompose, in its place", "solid YN from the Materials Project", "solid HoN from the Materials Project"]}}, "structure": {"cell": {"a": 3.373, "c": 8.256}, "sites": [["Y", "2d", "1/3", "2/3", 0.3266], ["Sc", "1a", 0, 0, 0], ["N", "1b", 0, 0, 0.5], ["N", "2d", "1/3", "2/3", 0.8458]], "relaxed_in": "r²SCAN", "starting_structure": "a calculated one from the Open Quantum Materials Database"}, "ground_state": {"method": "r²SCAN", "program": "our DFT code", "energy_above_hull_meV_per_atom": 51, "magnetic_order": "none"}, "notes_on_the_results": {"notes": ["Aligned by the mean electrostatic potential, HSE06's valence-band top lies 0.45 eV below r²SCAN's, and its conduction-band bottom 0.07 eV above r²SCAN's, whose gap is 0.46 eV with the supercell's settings. Unless it is said below, a deep level stays put while those edges move, so its depth changes by that edge's shift.", "The defect is neutral at every Fermi level, with no level in the gap.", "At a charge of 0, it has 6 N at 2.41 Å, where Y had 6 N at 2.41 Å.", "These energies put the crystal 51 meV per atom above its competing phases of other formulas, so it is taken as level with them, which narrows the chemical potentials' range or fixes them.", "With the Fermi level at the valence-band top, the formation energy is 3.10 eV at a charge of +2. By these runs that charge is never stable, and in a larger cell the defect may not keep it.", "N₂ is taken as no richer than at 1000 K and 1 bar, and all else is at 0 K. No growth is in equilibrium with so unstable a crystal. Its own atoms' chemical potentials are on average 0.05 eV higher than those that are used, and one element's may be many times that, which would shift the formation energies, but not the levels.", "The remaining notes are on the crystal's structure and ground state.", "In r²SCAN, a gap as narrow as this crystal's is often half the real one, or less."]}, "run_times": {"this_property": ["Our DFT code, r²SCAN single point (6 atoms, 144 k-points): 4 s on 4 vCPUs (Intel Xeon 6975P-C).", "Our DFT code, HSE06 single point with band energies (6 atoms, 243 k-points, bands at 1 k-point): 21 s on 16 vCPUs (AMD EPYC).", "Our DFT code, r²SCAN single point with band energies (6 atoms, 243 k-points, bands at 4 k-points): 7 s on 4 vCPUs (Intel Xeon Platinum 8488C).", "Our DFT code, r²SCAN DFPT Γ-point phonons, permittivity and Born charges with their ground state (6 atoms, 243 k-points, 1,125-point k-mesh for the density and further k-points of its own for the field's response): 87 s on 4 vCPUs (AMD EPYC 9R45).", "pydefect, finite-size charge corrections, 15 runs: 1 to 2 s each on 4 vCPUs (AMD EPYC), summing to 23 s.", "Its runs, timed or not, include those on the perfect crystal, and any on an element, but not those behind its hull of competing phases."]}}